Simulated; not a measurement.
{"formula": "CrTi2Se6", "space_group": "C2/m", "property": "band gap", "method": {"name": "HSE06, without phonons or spin–orbit coupling", "program": "dft", "known_error": "In our tests HSE06 left no gap in two magnets that are measured to have one of about 1 eV or more."}, "notes": ["The calculation keeps the crystal's symmetry, so it could miss a gap that needs orbitals or charges to order, or atoms to pair.", "The remaining notes are on the crystal's structure and ground state.", "Without a U, r²SCAN+rVV10 can turn an insulating sulfide or selenide with moments into a metal, as r²SCAN did GaV₄S₈ in our tests, though most such metals had no gap in HSE06 either.", "r²SCAN+rVV10 can give a metal moments that are too large, or that the real one lacks, and can choose the wrong order."], "caution": "The crystal's structure or ground state is in some doubt; see the notes after the results.", "structure": {"cell": {"a": 16.072, "b": 3.523, "c": 7.413, "beta": 109.03}, "sites": [["Cr", "2a", 0, 0, 0], ["Ti", "4i", 0.3378, 0, 0.6732], ["Se", "4i", 0.1646, 0, 0.0827], ["Se", "4i", 0.168, 0, 0.5794], ["Se", "4i", 0.5009, 0, 0.7582]], "relaxed_in": "r²SCAN+rVV10", "starting_structure": "a calculated one from the Alexandria database"}, "values": {"band_gap_eV": 0.0}, "ground_state": {"method": "r²SCAN+rVV10", "program": "dft", "energy_above_hull_meV_per_atom": 19, "band_gap_eV": 0.0, "magnetic_order": "ferromagnetic", "kind_of_order_is_decided_in_this_method": false}, "notes_on_the_results": {"notes": ["Neither spin has a gap at the Fermi level in HSE06.", "The remaining notes are on the crystal's structure and ground state.", "The magnetic order is undecided, since the lowest states are too close to rank with confidence."]}, "run_times": {"this_property": ["HSE06 single point with band energies, 2 runs (9 atoms, 80 k-points, bands at 9 k-points, spin-polarised): 61 to 79 s each on 16 vCPUs (AMD EPYC).", "PBEsol+U single point, 6 runs (9 atoms, 15 k-points, spin-polarised): 5 to 8 s each on 4 vCPUs (AMD EPYC), summing to 37 s.", "PBEsol+U search for the lowest filling of the orbitals (9 atoms, 15 k-points, spin-polarised, light settings): 4 s on 4 vCPUs (AMD EPYC).", "Together these used 40 vCPU-minutes."]}}